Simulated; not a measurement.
{"formula": "BaBi2O4", "space_group": "R-3m", "property": "relaxed structure and formation energy", "method": {"name": "r²SCAN+rVV10", "program": "dft", "known_error": "On layered crystals in our tests, it missed measured formation enthalpies by 0.08 eV per atom and volumes by 1.9% on average. Its competing phases and elements may have used one too. Put on one zero, their energies agreed within 0.13 meV per atom in nine of ten, but about one magnetic run in fifty ended in another state."}, "notes": ["A learned potential took the relaxation's first steps, and DFT finished it. No distortion of lower symmetry was looked for, except any that an order of spins or orbitals brings, so the crystal may be unstable against one.", "The values with spin–orbit coupling rest on a further run, with no atom moved. All the others leave it out. In our tests on four compounds of Pb, formation energies lay 0.12 eV per atom below measured enthalpies on average without the coupling, and 0.03 below with it.", "The hull is built from a list of measured and predicted phases of these elements, in the same method. Most of those were relaxed by a learned potential and then loosely by DFT, which in a few left the potential's cell as it was.", "Without spin–orbit coupling, which lowers free atoms of Tl, Pb, Bi and Po, the cohesive energy is too high.", "A label such as O1 counts that element's sites, in the structure's order.", "The formation energy is relative to bcc Ba, rhombohedral Bi and O₂ molecules.", "Without spin–orbit coupling, a wide gap in r²SCAN+rVV10 of an oxide of Bi is typically within about 10% of the measured edge of absorption."], "caution": "Some of these results are doubtful; see the notes after them.", "structure": {"cell": {"a": 4.024, "c": 30.299}, "sites": [["Ba", "3a", 0, 0, 0], ["Bi", "6c", 0, 0, 0.2242], ["O", "6c", 0, 0, 0.1093], ["O", "6c", 0, 0, 0.2907]], "relaxed_in": "r²SCAN+rVV10", "before_relaxation": {"source": "a calculated one from the Alexandria database", "space_group": "R-3m", "cell": {"a": 4.076, "c": 31.289}, "sites": [["Ba", "3a", 0, 0, 0], ["Bi", "6c", 0, 0, 0.2249], ["O", "6c", 0, 0, 0.1118], ["O", "6c", 0, 0, 0.2908]]}}, "values": {"formation_energy_eV_per_atom": -1.783, "energy_above_hull_meV_per_atom": 96, "cohesive_energy_eV_per_atom": 4.46, "band_gap_eV": 2.53, "gap_is_direct": false, "least_direct_gap_eV": 2.78, "density_g_per_cm3": 7.26, "volume_Å3_per_atom": 20.23, "magnetic_order": "none", "formation_energy_with_spin_orbit_eV_per_atom": -1.677, "band_gap_with_spin_orbit_eV": 2.45, "least_direct_gap_with_spin_orbit_eV": 2.76, "dimensions_of_bonding": 2, "is_polar": false, "nearest_neighbours_Å": {"Bi–O": 2.01, "Ba–O": 2.66}, "neighbours": {"Ba": "6 O at 2.66 Å [BaO₆ octahedron, angles 82 to 98°; 2 more O at 3.31 Å]", "Bi": "4 O (1 at 2.01 and 3 at 2.32 Å) [BiO₄, with angles of 90 and 120°]", "O1": "3 Bi at 2.32 Å", "O2": "1 Bi at 2.01 Å and 3 Ba at 2.66 Å"}, "lowest_mixture_of_other_formulas": [{"formula": "Ba2Bi2O5", "space_group": "P2_1/c", "share_of_atoms": 0.643, "formation_energy_eV_per_atom": -2.157, "structure_is_from": "the Materials Project"}, {"formula": "Bi2O3", "space_group": "P2_1/c", "share_of_atoms": 0.357, "formation_energy_eV_per_atom": -1.346, "structure_is_from": "the Materials Project"}], "energy_above_that_mixture_meV_per_atom": 84}, "notes_on_the_results": {"notes": ["In a separate calculation of its elastic constants at 0 K, a strain lowered the structure's energy, so it came out mechanically unstable. These values are for it undistorted.", "The strongest bonds, judged by their lengths, form layers, and the shortest contact between those is Bi–O at 3.48 Å.", "The crystal lies 96 meV per atom above another structure of this formula, one built by analogy with a form of SrBi₂O₄, in space group C2/m. That structure has a formation energy of −1.879 eV per atom and 18.8 Å³ per atom, and is listed with 14 atoms in its primitive cell. On its own mesh of k-points, that structure's gap is 3.1 eV in r²SCAN+rVV10.", "No moments survive from a start with parallel spins.", "The band gap is indirect, from a point near k = (0.33, 0.33, 0.33) to the zone-boundary point k = (0, 0.5, 1). The least direct gap lies at the zone-boundary point k = (0, 0.5, 1). Here k is in the reciprocal axes of the conventional cell."]}, "run_times": {"relaxation_and_ground_state": ["The learned potential PET-MAD, first guess at the structure, which DFT may not use (7 atoms): 15 s on 4 vCPUs (AMD EPYC).", "r²SCAN+rVV10 single point, 2 runs (7 atoms): 5 s (49 k-points) and 8 s (100 k-points, spin-polarised) on 4 vCPUs (AMD EPYC).", "r²SCAN+rVV10 relaxation (7 atoms, 100 k-points, 7 steps): 11 s on 4 vCPUs (AMD EPYC).", "r²SCAN+rVV10 relaxation (7 atoms, 338 k-points, 2 steps): 5 s on 16 vCPUs (AMD EPYC).", "r²SCAN+rVV10 single point with band energies, 2 runs (7 atoms, 100 k-points): 6 s (bands at 12 k-points) and 11 s (bands at 61 k-points) on 4 vCPUs (AMD EPYC).", "r²SCAN+rVV10+SOC single point with band energies (7 atoms, 49 k-points, bands at 12 k-points): 9 s on 4 vCPUs (AMD EPYC).", "Together these used 5.7 vCPU-minutes."]}}